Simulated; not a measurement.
{"title": "Al(CH₃)₃(g) → Al(CH₃)₂* + CH₃*, at two bonded surface atoms (bare Ga and bare As) on GaAs(111)A-2×2", "sort": "dissociative adsorption", "process": "epitaxy on GaAs from the vapour, or its doping, pretreatment or contamination", "equation": "Al(CH₃)₃(g) → Al(CH₃)₂* + CH₃*", "surface": "GaAs(111)A-2×2: one Ga vacancy in each 2×2 unit. It is clean. The site is two bonded surface atoms (Ga and As), which are bare. In the equation, * marks a group on the surface.", "molecules": ["trimethylaluminium"], "series": [{"series": "dissociative adsorption, as the face changes (reaction: Al(CH₃)₃(g) → Al(CH₃)₂* + CH₃*; crystal: GaAs; cover of the other sites: none)", "what_changes": "the face", "here": "(111)A-2×2, at two bonded surface atoms (bare Ga and bare As)"}, {"series": "dissociative adsorption, as the reaction changes (crystal: GaAs; face: (111)A-2×2; cover of the other sites: none; at two bonded surface atoms (bare Ga and bare As))", "what_changes": "the reaction", "here": "Al(CH₃)₃(g) → Al(CH₃)₂* + CH₃*"}, {"series": "dissociative adsorption, as the crystal changes (reaction: Al(CH₃)₃(g) → Al(CH₃)₂* + CH₃*; face: (111)A-2×2; cover of the other sites: none; site: two bonded surface atoms)", "what_changes": "the crystal", "here": "GaAs, at two bonded surface atoms (bare Ga and bare As)"}], "method": {"slab": "The slab has 8 atomic layers, and was built at the bulk's r²SCAN+rVV10 lattice constants. Its lowest two layers are held, as is the underside's ending of H on three dangling bonds in four. The top's reconstruction and cover were chosen, and weren't tested against others. For this record DFT relaxed all but the 33 held atoms of the slab's 102 (Ga₄₅As₄₈H₉), in a periodic cell of 13.83 by 13.83 Å at 60° (1.66 nm²) that is 27.5 Å high.", "dft": "Plane-wave PAW DFT in our DFT code, with a cutoff of 510 eV (around which the plane waves fade out), a 2×2 mesh of k-points shifted from Γ by 0.5 and 0.5 of a step, Gaussian smearing of 0.02 eV and a dipole correction. Each gas is one molecule in a box, at the same cutoff. Structures were converged on r²SCAN+rVV10's own forces, to 0.03 eV/Å unless a doubt says otherwise, by our optimiser, in which a learned potential only chooses the next point. Each energy is then a single point with a search for lower electronic states, magnetic ones included. The values in HSE06-D3(BJ), rev-vdW-DF2, RPBE and ωB97M-V are such single points on r²SCAN+rVV10's structures, and not those methods' own minima or saddles. RPBE has no dispersion term, so can put a state that dispersion binds, as it does a large adsorbed molecule, far too high.", "search": "Paths were searched with the potential PET-MAD (PET-MAD-S 1.6, learned from r²SCAN without spin), with D3(BJ) added. From 2 choices of reacting atoms it relaxed 96 poses with the bonds half made, tried to climb from 5 of them to saddles, and drove the bonds from 10 other starts, and found 10 paths, repeats included. The choices were of these sorts: Al(CH₃)₂ goes to the Ga atom and CH₃ to the As atom; Al(CH₃)₂ goes to the As atom and CH₃ to the Ga atom. One of the lowest paths was then tried in DFT. Each saddle has a negative curvature in DFT, and was followed down on both sides. A lower path, or another reaction altogether, may exist. Any barrier between the gas and the path's start wasn't searched for in DFT.", "zero_point_terms": "They are harmonic, from the vibrations of 19 atoms at and around the reacting bonds, with all the others held. Each is for r²SCAN+rVV10's own states, and needn't suit a method whose value is between others.", "warnings": "The optimiser's points go through the program's interface for dynamics, which can warn of a trajectory's energy whenever the search jumps to an unrelated structure. A real change of electronic state at a given structure shows against its single point, and is then listed as a doubt."}, "known_errors": ["This sort of step missed our check against measurements. Against 3 measured activation energies of hydrides' and HCl's sticking on Si(001) and Ge(001), with zero-point terms added and the lowest of our mechanisms for each, r²SCAN+rVV10 was off by 0.33 eV on average (98% of their mean size), and too low in each. On the same structures the error was 0.26 eV (77%) in HSE06-D3(BJ), 0.21 eV (62%) in rev-vdW-DF2, 0.19 eV (57%) in RPBE. An apparent activation energy of sticking is only a rough measure of the saddle's energy from the gas.", "In 94 random steps of this kind, a second search with two to four times the tries found a path more than 0.1 eV lower, or one with no barrier, in 6, where barriers averaged 1.0 eV. Six slower ones hadn't ended, and neither search can find a mechanism that wasn't among its routes.", "On our structures, mostly of non-metals, VASP's single points repeated 133 of r²SCAN+rVV10's barriers to 0.008 eV on average (1% of their mean size), and 159 reaction energies to 0.012 eV (1%). A finer k-mesh moved such values by under 0.01 eV on average (under 1%), and by 0.17 eV at most.", "Energies are electronic ones, extrapolated to no smearing, with no zero-point, thermal or entropy terms and no spin–orbit coupling. They hold for this slab and coverage, and the slab's size wasn't varied for this case."], "reacting_bonds": {"site_and_mechanism": "Al(CH₃)₂ goes to the As atom and CH₃ to the Ga atom", "bonds_to_form": ["Al103–As13", "C104–Ga4"], "bonds_to_break": ["Al103–C104"]}, "outcome": "One saddle was found on the path.", "values": [{"quantity": "barrier", "definition": "The energy of the saddle less that of the path's start.", "eV": {"r²SCAN+rVV10": 0.14, "HSE06-D3(BJ)": 0.12, "rev-vdW-DF2": 0.16, "RPBE": 0.15, "ωB97M-V": 0.07}, "agreement": "The slab's 4 methods with dispersion span 0.09 eV, or 64% of r²SCAN+rVV10's value.", "zero_point_term_to_add_eV": {"r²SCAN+rVV10": 0.0}}, {"quantity": "saddle's energy from the gas", "definition": "The energy of the saddle less that of the reactants apart. It's negative where the saddle lies below the gas's level.", "eV": {"r²SCAN+rVV10": -0.75, "HSE06-D3(BJ)": -0.92, "rev-vdW-DF2": -0.45, "RPBE": 0.4, "ωB97M-V": -0.79}, "agreement": "The slab's 4 methods with dispersion agree on the sign, and span 0.47 eV, or 63% of r²SCAN+rVV10's value. RPBE, without dispersion, has the opposite sign to r²SCAN+rVV10.", "zero_point_term_to_add_eV": {"r²SCAN+rVV10": 0.07}}, {"quantity": "reverse barrier", "definition": "The energy of the saddle less that of the path's end.", "eV": {"r²SCAN+rVV10": 0.58, "HSE06-D3(BJ)": 0.64, "rev-vdW-DF2": 0.52, "RPBE": 0.54, "ωB97M-V": 0.55}, "agreement": "The slab's 4 methods with dispersion span 0.12 eV, or 21% of r²SCAN+rVV10's value.", "zero_point_term_to_add_eV": {"r²SCAN+rVV10": -0.01}}, {"quantity": "largest rise", "definition": "Each method's own largest rise from one state to a later one, between the reactants and the products, among the states that it calculated. In r²SCAN+rVV10 it's from the path's start to the saddle.", "eV": {"r²SCAN+rVV10": 0.14, "HSE06-D3(BJ)": 0.12, "rev-vdW-DF2": 0.16, "RPBE": 0.4, "ωB97M-V": 0.07}, "agreement": "The slab's 4 methods with dispersion span 0.09 eV, or 64% of r²SCAN+rVV10's value.", "zero_point_term_to_add_eV": {"r²SCAN+rVV10": 0.0}}, {"quantity": "adsorption energy", "definition": "The energy of the path's start less that of the reactants apart. It's negative where the gas binds, before it reacts. Only places near the reacting sites were searched.", "eV": {"r²SCAN+rVV10": -0.89, "HSE06-D3(BJ)": -1.04, "rev-vdW-DF2": -0.61, "RPBE": 0.25, "ωB97M-V": -0.87}, "agreement": "The slab's 4 methods with dispersion agree on the sign, and span 0.43 eV, or 48% of r²SCAN+rVV10's value. RPBE, without dispersion, has the opposite sign to r²SCAN+rVV10.", "zero_point_term_to_add_eV": {"r²SCAN+rVV10": 0.07}}, {"quantity": "reaction energy", "definition": "The energy of the path's end less that of the reactants apart. It's negative where the step releases energy. The product is the minimum in which this path ends, and may not be the lowest.", "eV": {"r²SCAN+rVV10": -1.33, "HSE06-D3(BJ)": -1.56, "rev-vdW-DF2": -0.98, "RPBE": -0.13, "ωB97M-V": -1.34}, "agreement": "The slab's 4 methods with dispersion agree on the sign, and span 0.58 eV, or 44% of r²SCAN+rVV10's value. RPBE, without dispersion, has the same sign as r²SCAN+rVV10.", "zero_point_term_to_add_eV": {"r²SCAN+rVV10": 0.08}}], "rate_constants": {"about": "log₁₀ of rates in s⁻¹ over one saddle at one site, by harmonic transition-state theory. Each takes its method's energies, and r²SCAN+rVV10's quantum vibrations of the atoms that the zero-point terms cover, with those under 50 cm⁻¹ raised to that. The spread is that of the methods with dispersion. It isn't the whole error, since tunnelling, other paths, anharmonic motion and the other atoms' entropy are left out. None is given where a barrier is too low for the theory, or from a molecule that the method binds by under 3kT. They haven't been checked against measurements, and aren't rates of growth or etching.", "tables": [{"of": "From the gas over the saddle. It's for a free site and an ideal gas at 1 Torr, and holds while adsorbed molecules mostly desorb again. None is given where they would mostly fill the site.", "rates": [{"celsius": 400, "log10_per_second": {"r²SCAN+rVV10": 4.1, "HSE06-D3(BJ)": null, "rev-vdW-DF2": 1.8, "RPBE": -4.6, "ωB97M-V": 4.4}}, {"celsius": 550, "log10_per_second": {"r²SCAN+rVV10": 3.2, "HSE06-D3(BJ)": 4.2, "rev-vdW-DF2": 1.4, "RPBE": -3.9, "ωB97M-V": 3.5}, "spread_in_decades": 2.8}, {"celsius": 700, "log10_per_second": {"r²SCAN+rVV10": 2.6, "HSE06-D3(BJ)": 3.5, "rev-vdW-DF2": 1.1, "RPBE": -3.3, "ωB97M-V": 2.9}, "spread_in_decades": 2.4}]}, {"of": "From the path's start over the saddle. The molecule can desorb instead, so this doesn't rank gases by how readily they react.", "rates": [{"celsius": 400, "log10_per_second": {"r²SCAN+rVV10": 11.5, "HSE06-D3(BJ)": 11.7, "rev-vdW-DF2": 11.4, "RPBE": null, "ωB97M-V": 12.0}, "spread_in_decades": 0.6}, {"celsius": 550, "log10_per_second": {"r²SCAN+rVV10": 11.7, "HSE06-D3(BJ)": 11.8, "rev-vdW-DF2": 11.6, "RPBE": null, "ωB97M-V": 12.1}, "spread_in_decades": 0.5}, {"celsius": 700, "log10_per_second": {"r²SCAN+rVV10": 11.9, "HSE06-D3(BJ)": 11.9, "rev-vdW-DF2": 11.8, "RPBE": null, "ωB97M-V": 12.2}, "spread_in_decades": 0.4}]}, {"of": "Backwards from the path's end over the saddle.", "rates": [{"celsius": 400, "log10_per_second": {"r²SCAN+rVV10": 7.9, "HSE06-D3(BJ)": 7.5, "rev-vdW-DF2": 8.4, "RPBE": 8.3, "ωB97M-V": 8.2}, "spread_in_decades": 0.9}, {"celsius": 550, "log10_per_second": {"r²SCAN+rVV10": 8.7, "HSE06-D3(BJ)": 8.4, "rev-vdW-DF2": 9.1, "RPBE": 9.0, "ωB97M-V": 9.0}, "spread_in_decades": 0.7}, {"celsius": 700, "log10_per_second": {"r²SCAN+rVV10": 9.3, "HSE06-D3(BJ)": 9.0, "rev-vdW-DF2": 9.6, "RPBE": 9.5, "ωB97M-V": 9.5}, "spread_in_decades": 0.6}]}]}, "states": {"about": "All of these are r²SCAN+rVV10's, unless a key names another method. An atom's number is its place in the cell, and a bonded neighbour is any atom within about 1.3 times the sum of the covalent radii, which at a saddle can be a mere contact. Energies count from the surface before the step, with any arriving gas far away. An imaginary wavenumber is from DFT's curvature along a direction that the optimiser's model gave, so its size is a lower limit. A slab's gap and edges are those of the whole thin slab at its k-points, surface states and underside included, so they aren't the material's own. Those points omit Γ, so they can overstate even the slab's gap, and serve only to compare states. Where a molecule has no bound empty level, its LUMO is a state of its box. The dipole is the whole cell's, and is positive where its positive end is on top.", "in_order": [{"state": "the surface before the step", "is": "a minimum", "bonded_neighbours_Å": {"Ga4": "As13 2.40, As17 2.40, As14 2.49", "As13": "Ga4 2.40, Ga3 2.40, Ga25 2.50"}, "bader_charges_e": {"Ga4": 0.63, "As13": -0.56}, "gap_eV": {"r²SCAN+rVV10": 1.33, "HSE06-D3(BJ)": 1.68}, "band_edges_from_the_vacuum_eV": {"r²SCAN+rVV10": {"highest_filled": -4.57, "lowest_empty": -3.23}, "HSE06-D3(BJ)": {"highest_filled": -4.68, "lowest_empty": -2.99}}, "dipole_e_Å": 0.04}, {"state": "the arriving gas", "is": "a molecule of AlC₃H₉", "lengths_Å": {"Al103–C104": 1.95}, "bonded_neighbours_Å": {"Al103": "C112 1.95, C108 1.95, C104 1.95", "C104": "H106 1.09, H107 1.09, H105 1.10, Al103 1.95"}, "bader_charges_e": {"Al103": 2.35, "C104": -0.75}, "homo_lumo_gap_eV": {"r²SCAN+rVV10": 5.76, "HSE06-D3(BJ)": 6.41}}, {"state": "the path's start", "is": "a minimum", "energy_eV": -0.89, "lengths_Å": {"Al103–As13": 2.57, "C104–Ga4": 2.26, "Al103–C104": 2.13}, "bonded_neighbours_Å": {"Ga4": "C104 2.26, As17 2.42, As13 2.47, As14 2.52, Al103 2.79", "As13": "Ga3 2.41, Ga4 2.47, Ga25 2.49, Al103 2.57", "Al103": "C112 1.95, C108 1.96, C104 2.13, As13 2.57, Ga4 2.79", "C104": "H105 1.09, H106 1.09, H107 1.10, Al103 2.13, Ga4 2.26"}, "bader_charges_e": {"Ga4": 0.76, "As13": -0.94, "Al103": 2.34, "C104": -0.72, "sum over the atoms from the gas": 0.14}, "gap_eV": {"r²SCAN+rVV10": 1.36, "HSE06-D3(BJ)": 1.71}, "dipole_e_Å": 0.11, "other_bonds_since_the_reactants": "Ga4–Al103 formed"}, {"state": "the saddle", "is": "a saddle", "energy_eV": -0.75, "lengths_Å": {"Al103–As13": 2.44, "C104–Ga4": 2.04, "Al103–C104": 2.67}, "angles_deg": {"C104–Al103–As13": 90, "Al103–C104–Ga4": 82}, "imaginary_wavenumber_per_cm": 86, "bonded_neighbours_Å": {"Ga4": "C104 2.04, As17 2.43, As13 2.46, As14 2.54", "As13": "Ga3 2.40, Ga4 2.46, Ga25 2.47, Al103 2.44", "Al103": "C112 1.95, C108 1.96, As13 2.44", "C104": "H105 1.09, H106 1.09, H107 1.10, Ga4 2.04"}, "bader_charges_e": {"Ga4": 0.86, "As13": -1.12, "Al103": 2.3, "C104": -0.49, "sum over the atoms from the gas": 0.27}, "gap_eV": {"r²SCAN+rVV10": 1.33, "HSE06-D3(BJ)": 1.69}, "dipole_e_Å": 0.15}, {"state": "the path's end", "is": "a minimum", "energy_eV": -1.33, "lengths_Å": {"Al103–As13": 2.52, "C104–Ga4": 1.98, "Al103–C104": 4.13}, "bonded_neighbours_Å": {"Ga4": "C104 1.98, As17 2.45, As13 2.48, As14 2.55", "As13": "Ga3 2.39, Ga25 2.47, Ga4 2.48, Al103 2.52", "Al103": "C112 1.97, C108 1.99, As13 2.52, As21 2.58", "C104": "H107 1.09, H106 1.09, H105 1.09, Ga4 1.98"}, "bader_charges_e": {"Ga4": 0.92, "As13": -1.02, "Al103": 2.27, "C104": -0.38, "sum over the atoms from the gas": 0.33}, "gap_eV": {"r²SCAN+rVV10": 1.36, "HSE06-D3(BJ)": 1.73}, "dipole_e_Å": -0.12, "other_bonds_since_the_reactants": "As21–Al103 formed"}]}, "structures": {"about": "Positions in Å of the reacting groups and the atoms that hold them, with the vacuum along +z. The slab is periodic in its plane, so two bonded atoms may be printed a cell apart. The minima and saddles are r²SCAN+rVV10's.", "the path's start": "Ga3 12.66 2.14 17.46; Ga4 9.40 4.04 17.81; As13 10.29 1.78 17.31; As14 6.94 3.98 17.31; As17 10.26 6.26 17.40; As21 10.24 -1.74 17.42; Ga25 10.33 1.99 14.83; Al103 9.87 2.15 19.81; C104 9.40 4.21 20.06; H105 10.31 4.79 20.27; H106 8.59 4.92 19.88; H107 9.08 3.75 21.01; C108 11.68 2.01 20.57; H109 11.65 2.15 21.66; H110 12.12 1.03 20.39; H111 12.38 2.76 20.19; C112 8.39 1.10 20.55; H113 8.42 1.16 21.64; H114 7.41 1.45 20.23; H115 8.47 0.04 20.28", "the saddle": "Ga3 12.72 2.17 17.44; Ga4 9.40 4.07 18.04; As13 10.33 1.94 17.24; As14 6.96 4.01 17.32; As17 10.25 6.27 17.43; As21 10.25 -1.72 17.42; Ga25 10.32 1.95 14.76; Al103 9.99 1.43 19.59; C104 9.35 3.97 20.07; H105 10.33 4.16 20.51; H106 8.72 4.83 20.31; H107 8.86 3.15 20.61; C108 11.72 1.57 20.51; H109 11.58 1.66 21.59; H110 12.33 0.68 20.33; H111 12.32 2.43 20.20; C112 8.49 0.57 20.49; H113 8.64 0.65 21.57; H114 7.52 1.00 20.25; H115 8.44 -0.50 20.24", "the path's end": "Ga3 12.69 2.16 17.47; Ga4 9.35 4.08 18.19; As13 10.31 1.94 17.38; As14 6.96 4.00 17.31; As17 10.25 6.23 17.44; As21 10.34 -1.85 17.37; Ga25 10.33 1.96 14.91; Al103 10.13 0.08 19.08; C104 9.23 3.96 20.16; H105 10.23 3.94 20.59; H106 8.70 4.83 20.56; H107 8.70 3.06 20.47; C108 11.81 0.05 20.15; H109 11.50 0.09 21.21; H110 12.43 -0.84 20.05; H111 12.48 0.90 20.00; C112 8.56 -0.01 20.26; H113 8.91 0.07 21.30; H114 7.83 0.78 20.09; H115 8.03 -0.96 20.17"}, "run_times": ["relaxations with the learned potential PET-MAD and D3(BJ) (102 atoms): 23 s on 8 vCPUs (AMD EPYC).", "search for the step's paths with the learned potential PET-MAD and D3(BJ) (115 atoms): 1,243 s on 16 vCPUs (AMD EPYC).", "r²SCAN+rVV10 relaxation in our DFT code, with the learned potential PET-MAD choosing the steps, 3 runs (102 to 115 atoms): 410 to 762 s each on 16 vCPUs (Intel Xeon).", "r²SCAN+rVV10 single point in our DFT code, with a search for lower electronic states, 6 runs (102 to 115 atoms): 337 to 824 s each on 16 vCPUs (AMD EPYC, Intel Xeon).", "r²SCAN+rVV10 relaxation of a molecule in our DFT code, with the learned potential PET-MAD choosing the steps (13 atoms): 23 s on 8 vCPUs (AMD EPYC).", "r²SCAN+rVV10 single point of a molecule in our DFT code, with a search for lower electronic states (13 atoms): 24 s on 8 vCPUs (AMD EPYC).", "r²SCAN+rVV10 search for saddles and their ends in our DFT code, with the learned potential PET-MAD choosing the steps (115 atoms): 1,074 s on 16 vCPUs (AMD EPYC).", "rev-vdW-DF2 single point of a molecule in our DFT code, with a search for lower electronic states (13 atoms): 16 s on 8 vCPUs (AMD EPYC).", "RPBE single point of a molecule in our DFT code, with a search for lower electronic states (13 atoms): 10 s on 8 vCPUs (AMD EPYC).", "HSE06-D3(BJ) single point of a molecule in our DFT code, with a search for lower electronic states (13 atoms): 24 s on 8 vCPUs (AMD EPYC).", "ωB97M-V single point of a molecule in our DFT code, with a search for lower electronic states (13 atoms): 51 s on 8 vCPUs (AMD EPYC).", "rev-vdW-DF2 single point in our DFT code, with a search for lower electronic states (102 atoms): 377 s on 16 vCPUs (AMD EPYC 9755).", "RPBE single point in our DFT code, with a search for lower electronic states (102 atoms): 339 s on 16 vCPUs (AMD EPYC 9755).", "HSE06-D3(BJ) single point in our DFT code, with a search for lower electronic states (102 atoms): 1,912 s on 32 vCPUs (AMD EPYC 9755).", "ωB97M-V single point in our DFT code, with a search for lower electronic states (102 atoms): 6,812 s on 32 vCPUs (AMD EPYC 9755).", "rev-vdW-DF2 single points on 3 structures in our DFT code, with a search for lower electronic states (115 atoms): 705 s on 16 vCPUs (Intel Xeon).", "RPBE single points on 3 structures in our DFT code, with a search for lower electronic states (115 atoms): 1,156 s on 16 vCPUs (Intel Xeon).", "HSE06-D3(BJ) single points on 3 structures in our DFT code, with a search for lower electronic states (115 atoms): 5,011 s on 32 vCPUs (AMD EPYC 9755).", "ωB97M-V single points on 3 structures in our DFT code, with a search for lower electronic states (115 atoms): 24,538 s on 32 vCPUs (Intel Xeon).", "r²SCAN+rVV10 force constants by finite differences in our DFT code, 4 runs (102 to 115 atoms): 3,085 to 11,059 s each on 16 vCPUs (Intel Xeon).", "r²SCAN+rVV10 force constants by finite differences in our DFT code (13 atoms): 209 s on 8 vCPUs (AMD EPYC)."]}